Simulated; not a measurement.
{"subject": "Diffusion of one W adatom on Mo(100)", "series": ["Adatoms on Mo(100), in which the adatom changes", "W adatoms on metals' bcc (100) faces, in which the substrate's metal changes"], "substrate": "The cell has Mo₉₆ and one adatom, in 12.52 × 12.52 Å at 90°, and is 23.3 Å high. It was cut from the bcc crystal (a = 3.130 Å in PBEsol), and its lowest 32 atoms are held. The clean slab was relaxed in each semilocal method, also from one random shake, which found nothing lower by over 0.02 eV. No other reconstruction was tried, whatever the real face does.", "method": {"PBEsol": "Plane-wave PAW in the DFT code, with a cutoff of 420 eV (the middle of a smooth one), 3 × 3 k-points centred on Γ, Gaussian smearing of 0.15 eV extrapolated to zero, and a dipole correction. Sites and saddles were run without spin, unless a test of each found a lower magnetic state. Each site and saddle is converged to 0.03 eV/Å on DFT's own forces, and each saddle's DFT curvature along its path is negative or nearly zero, unless a doubt says otherwise. Forces had an SCF tolerance of 1e-6 eV an atom, which is looser than the default. Each energy had the default, and the program's search for lower electronic states. In a magnetic slab that search keeps the order of the slab's moments.", "r²SCAN+rVV10": "Converged in the same way at its own lattice constant (+0.4%), with a cutoff of 450 eV. Its points began at PBEsol's, and it had no search of its own for other sites or paths.", "RPBE": "Converged in the same way at its own lattice constant (+1.4%), with a cutoff of 420 eV. Its points began at PBEsol's, and it had no search of its own for other sites or paths.", "search": "The learned potential PET-MAD-S v1.6.0 and then PET-OMAD-S v1.0.0, corrected to this case's 93 PBEsol points, proposed the structures. From 9 unlike places it found 1 site and traced 2 paths between sites, and 4 exchanges with one surface atom, of which DFT followed the lowest if it came within about 0.6 eV of the hops. Every energy here is DFT's, but which sites a saddle joins, and the stability of each point in other directions, rest on that corrected potential.", "left_out": "The energies have no zero-point or thermal part, and no spin–orbit coupling. The cell is neutral, and the surface has no defects but those named."}, "known_errors": ["Against 87 measured barriers on flat faces, mostly of metals, r²SCAN+rVV10's median error is 26% (0.08 eV), more often too high than too low, which misses our mark of 20%. Between cases that share an adatom or a substrate and differ by over 0.1 eV, it has the right order in 169 of 186 pairs, with a mean error of 47% of the mean difference. The measurements have errors too, and those of different laboratories sometimes differ severalfold. On the 67 that all three have, the median errors are 25% in r²SCAN+rVV10, 26% in PBEsol and 19% in RPBE.", "Against 26 measured adsorption energies of metal atoms, nearly all on metals, r²SCAN+rVV10's median error is 26% (0.53 eV; always guessing the measured median gives 15%), and it binds too strongly in 21. That misses our mark of 10%.", "A harder search from other starts, begun on another potential, was made for 24 random cases of this sort. It changed none of 31 barriers by over 0.03 eV, and 2 more had a value in only one of the searches. Rearranged structures are only met by chance, and it met one over 0.1 eV below the usual search's lowest in 1 of those cases. In one its lowest site was 1.6 eV (20%) higher.", "In 15 random cases on flat metals, two more layers with a finer k-mesh and more vacuum changed barriers by a mean of 0.01 eV (2% of their mean size) and at most 0.03 eV, and adsorption energies by a mean of 0.04 eV (1% or less of their mean size) and at most 0.14 eV. In 1 case the larger cell gave no barrier. In one more the two cells' lowest sites were unlike structures, 2.8 eV apart.", "In 11 random cases on flat metals, a wider cell changed barriers by a mean of 0.01 eV (3% of their mean size) and at most 0.07 eV, and adsorption energies by a mean of 0.04 eV (1% of their mean size) and at most 0.11 eV. In one more the two cells' lowest sites were unlike structures, 1.1 eV apart."], "meanings": "An adsorption energy is from the clean slab and the free atom, and is negative where the atom binds. A barrier for hopping is the highest saddle on the lowest route that was found from the adatom's lowest site to a copy of it, less that site's energy. A structure counts as rearranged, and not as a site, if an atom of the slab has left its place, or if the adatom lies over 2 Å below where it would touch the slab from above (by covalent radii). In an exchange the adatom takes a surface atom's place, and that atom becomes the adatom. Its barrier also counts from the lowest site.", "doubts": ["Some of these results are doubtful; see the notes after them."], "energies_eV": {"barrier for hopping, in the easiest direction": {"PBEsol": 1.487, "r²SCAN+rVV10": 1.418, "RPBE": 1.514}, "barrier for exchange with a surface atom": {"PBEsol": 1.515, "r²SCAN+rVV10": 1.505, "RPBE": 1.525}, "adsorption energy": {"PBEsol": -8.495, "r²SCAN+rVV10": -7.366, "RPBE": -7.008}}, "agreement_between_methods": ["The barrier for hopping spans 0.096 eV among these 3 methods, or 7% of their mean size.", "The adsorption energy spans 1.487 eV among these 3 methods, or 20% of their mean size.", "Of the easiest hop and exchange, the easiest hop is lower in PBEsol and r²SCAN+rVV10, while the two lie within 0.02 eV in RPBE.", "They agree on the sign of each energy that more than one of them gives."], "rates_per_second": {"about": "At 25, 100, 250 and 400 °C, for crossing one copy of that saddle from the site that its barrier counts from, by transition-state theory with no tunnelling or recrossing. Every method takes PBEsol's prefactors, which treat the adatom alone, on a held slab, as a quantum harmonic oscillator. The prefactors haven't been checked against measurements, and an error of 0.1 eV in a barrier changes a rate 49-fold at 25 °C and 5.6-fold at 400 °C.", "hopping, in the easiest direction": {"prefactor": "2.6e12, 2.6e12, 2.6e12, 2.6e12 (from vibrations of 3.0, 3.1 and 4.9 THz at the site, and 4.0 and 4.5 THz across the saddle)", "PBEsol": "1.9e-13, 2.1e-8, 1.2e-2, 1.9e1", "r²SCAN+rVV10": "2.8e-12, 1.8e-7, 5.7e-2, 6.3e1", "RPBE": "6.7e-14, 9.3e-9, 6.7e-3, 1.2e1", "fastest_over_slowest": "42, 20, 8.4, 5.2"}, "exchange with a surface atom": {"prefactor": "2.6e12, 2.6e12, 2.6e12, 2.6e12 (assumed to be that for hopping in the easiest direction, so these rates may be tenfold off or more)", "PBEsol": "6.4e-14, 9.0e-9, 6.6e-3, 1.2e1", "r²SCAN+rVV10": "9.5e-14, 1.2e-8, 8.2e-3, 1.4e1", "RPBE": "4.3e-14, 6.6e-9, 5.3e-3, 9.9e0", "fastest_over_slowest": "2.2, 1.9, 1.6, 1.4"}}, "routes_in_PBEsol": {"barrier for hopping, in the easiest direction": "Routes of this height span the whole plane. On the corrected potential one of them has 2 moves, of 3.1 and 3.1 Å, and advances by (3.1, -3.1) Å.", "barrier for exchange with a surface atom": "On the corrected potential the Mo atom that is pushed out ends 4.4 Å from where the adatom was."}, "sites_and_saddles_in_PBEsol": {"lowest site": {"place": "0.2 Å from a fourfold hollow", "nearest_neighbours_A": "2 Mo at 2.52, 2 Mo at 2.53, 1 Mo at 2.89", "height_over_the_clean_slab's_outermost_atom_A": 1.4, "most_displaced_atom_of_the_slab": "Mo, by 0.31 Å", "adatom's_Bader_charge_e": -0.31, "adatom's_Hirshfeld_moment_muB": 0.0, "change_in_the_work_function_eV": -0.19, "atoms_around_the_adatom_A": "W 0.00 0.00 0.00; Mo 1.50 -1.50 -1.36; Mo -1.50 1.50 -1.36; Mo -1.50 -1.51 -1.36; Mo 1.51 1.50 -1.36; Mo -0.01 0.01 -2.89"}, "saddle of the hop": {"energy_over_the_lowest_site_eV": 1.487, "nearest_neighbours_A": "2 Mo at 2.36, 2 Mo at 2.64", "height_over_the_clean_slab's_outermost_atom_A": 0.85, "most_displaced_atom_of_the_slab": "Mo, by 0.87 Å", "adatom's_Bader_charge_e": -0.24, "adatom's_Hirshfeld_moment_muB": 0.0, "change_in_the_work_function_eV": 0.08, "adatom's_rough_share_of_the_motion_along_the_path": 0.71, "atoms_around_the_adatom_A": "W 0.00 0.00 0.00; Mo 0.00 2.26 -0.66; Mo 0.00 -2.26 -0.66; Mo 1.51 0.00 -2.16; Mo -1.51 0.00 -2.16; Mo 2.98 1.54 -0.84; Mo -2.98 -1.54 -0.84; Mo -2.98 1.55 -0.84; Mo 2.98 -1.55 -0.84; Mo 0.00 1.58 -3.84; Mo 0.00 -1.58 -3.84"}, "saddle of the exchange": {"energy_over_the_lowest_site_eV": 1.515, "nearest_neighbours_A": "1 Mo at 2.38, 1 Mo at 2.53, 2 Mo at 2.64", "height_over_the_clean_slab's_outermost_atom_A": 0.56, "most_displaced_atom_of_the_slab": "Mo, by 1.57 Å, with its neighbours 1 Mo at 2.37, 1 W at 2.53, 2 Mo at 2.66 Å", "adatom's_Bader_charge_e": -0.22, "adatom's_Hirshfeld_moment_muB": 0.0, "change_in_the_work_function_eV": 0.13, "adatom's_rough_share_of_the_motion_along_the_path": 0.49, "atoms_around_the_adatom_A": "W 0.00 0.00 0.00; Mo 0.75 0.75 -2.13; Mo -1.79 -1.79 0.02; Mo 2.37 -1.05 -0.48; Mo -1.05 2.37 -0.48; Mo 0.58 -2.37 -1.86; Mo -2.37 0.58 -1.86; Mo 2.14 2.14 -0.56; Mo -0.91 -0.91 -3.57; Mo -2.55 -2.55 -2.09"}, "end of the exchange": {"nearest_neighbours_A": "1 Mo at 2.54, 1 Mo at 2.61, 1 Mo at 2.65, 1 Mo at 2.66, 1 Mo at 2.73, 2 Mo at 3.00, 1 Mo at 3.05", "height_over_the_clean_slab's_outermost_atom_A": 0.03, "most_displaced_atom_of_the_slab": "Mo, by 2.81 Å, with its neighbours 3 Mo at 2.52, 1 W at 2.54, 1 Mo at 2.91 Å", "place": "in the place of the atom that it pushed out", "adatom's_Bader_charge_e": -0.06, "adatom's_Hirshfeld_moment_muB": 0.0, "change_in_the_work_function_eV": -0.21, "atoms_around_the_adatom_A": "W 0.00 0.00 0.00; Mo -1.50 -1.51 1.39; Mo -1.50 -1.50 -1.52; Mo -1.49 1.65 -1.44; Mo 1.66 -1.50 -1.44; Mo 1.64 1.64 -1.44; Mo -3.00 -0.01 0.02; Mo 0.00 -3.00 0.02; Mo 0.07 0.07 -3.05; Mo 0.13 3.07 -0.05; Mo 3.07 0.12 -0.05"}}, "clean_surface": {"work_function_eV": {"PBEsol": 4.1, "r²SCAN+rVV10": 4.1, "RPBE": 3.81}, "top_layer's_d_band_centre_from_the_Fermi_level_eV": {"PBEsol": {"Mo": -0.02}}, "largest_Hirshfeld_moment_of_an_atom_muB": {"PBEsol": 0.0, "r²SCAN+rVV10": 0.69, "RPBE": 0.0}}, "free_atom": {"moment_muB": {"PBEsol": 6.0, "r²SCAN+rVV10": 6.0, "RPBE": 6.0}, "note": "Each is that method's lowest state, while the real atom has 4 unpaired electrons (by ASE's table)."}, "notes_on_the_results": {"doubts": ["The clean slab is magnetic in r²SCAN+rVV10 (up to 0.69 μB on an atom), but not in PBEsol and RPBE. That magnetism may be an error of the functional, which its values then carry."]}, "run_times": ["r²SCAN+rVV10 relaxation of a bulk metal in the DFT code (1 atoms): 9 s on 8 vCPUs (AMD EPYC).", "r²SCAN+rVV10 relaxation of a clean slab (96 atoms): 3,451 s on 16 vCPUs (AMD EPYC).", "PBEsol relaxation of a bulk metal in the DFT code (1 atoms): 7 s on 8 vCPUs (AMD EPYC).", "PBEsol relaxation of a clean slab, 2 runs (96 atoms): 278 to 531 s each on 16 vCPUs (AMD EPYC).", "search for sites and paths on the learned potential PET-MAD-S v1.6.0 (97 atoms): 267 s on 8 vCPUs (Intel Xeon).", "PBEsol single points that steer the search in the DFT code, 10 runs (97 atoms): 102 to 1,179 s each on 16 vCPUs (AMD EPYC, AMD EPYC 9755, Intel Xeon, Intel Xeon 6975P-C, Intel Xeon Platinum 8259CL).", "search for sites and paths on the learned potential PET-OMAD-S v1.0.0, corrected to the DFT points so far, 9 runs (97 atoms): 105 to 1,238 s each on 8 vCPUs (AMD EPYC, Intel Xeon).", "search for sites and paths on the learned potential PET-OMAD-S v1.0.0, corrected to the DFT points so far, 3 runs (97 atoms): 271 to 1,026 s each on 16 vCPUs (AMD EPYC).", "PBEsol points that settle a minimum, and its search for lower states, in the DFT code, 5 runs (97 atoms): 585 to 1,046 s each on 16 vCPUs (AMD EPYC, Intel Xeon).", "PBEsol points that settle a saddle, and its search for lower states, in the DFT code, 6 runs (97 atoms): 842 to 1,658 s each on 16 vCPUs (AMD EPYC, Intel Xeon, Intel Xeon 6975P-C).", "PBEsol single point of a clean slab, with the search for lower states, in the DFT code (96 atoms): 424 s on 16 vCPUs (AMD EPYC).", "PBEsol states of a free atom in the DFT code (1 atoms): 13 s on 8 vCPUs (AMD EPYC).", "PBEsol single points for the adatom's vibrations in the DFT code, 3 runs (97 atoms): 389 to 1,961 s each on 16 vCPUs (AMD EPYC, Intel Xeon).", "r²SCAN+rVV10 single point of a clean slab, with the search for lower states, in the DFT code (96 atoms): 1,305 s on 16 vCPUs (AMD EPYC).", "r²SCAN+rVV10 states of a free atom in the DFT code (1 atoms): 31 s on 8 vCPUs (AMD EPYC).", "r²SCAN+rVV10 points that settle a saddle, and its search for lower states, in the DFT code, 3 runs (97 atoms): 4,628 to 10,354 s each on 32 vCPUs (AMD EPYC, AMD EPYC 9755, Intel Xeon).", "r²SCAN+rVV10 points that settle a minimum, and its search for lower states, in the DFT code (97 atoms): 2,068 s on 32 vCPUs (AMD EPYC 9755).", "RPBE relaxation of a bulk metal in the DFT code (1 atoms): 7 s on 8 vCPUs (AMD EPYC).", "RPBE relaxation of a clean slab, 2 runs (96 atoms): 254 to 824 s each on 16 vCPUs (AMD EPYC).", "RPBE single point of a clean slab, with the search for lower states, in the DFT code (96 atoms): 613 s on 16 vCPUs (AMD EPYC).", "RPBE states of a free atom in the DFT code (1 atoms): 13 s on 8 vCPUs (AMD EPYC).", "RPBE points that settle a saddle, and its search for lower states, in the DFT code, 3 runs (97 atoms): 1,194 to 4,530 s each on 16 vCPUs (AMD EPYC, Intel Xeon).", "RPBE points that settle a minimum, and its search for lower states, in the DFT code (97 atoms): 1,960 s on 16 vCPUs (Intel Xeon).", "PBEsol points that settle a minimum, and its search for lower states, in the DFT code (97 atoms): 49 s on one H100.", "PBEsol single points that steer the search in the DFT code (97 atoms): 16 s on one H100.", "PBEsol points that settle a saddle, and its search for lower states, in the DFT code, 2 runs (97 atoms): 67 to 82 s each on one H100.", "PBEsol single points for the adatom's vibrations in the DFT code, 2 runs (97 atoms): 26 s each on one H100.", "r²SCAN+rVV10 points that settle a saddle, and its search for lower states, in the DFT code, 3 runs (97 atoms): 352 to 366 s each on one H100.", "RPBE points that settle a saddle, and its search for lower states, in the DFT code, 3 runs (97 atoms): 75 to 82 s each on one H100."]}